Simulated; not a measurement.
{"formula": "Cu2C5NH4SBr", "space_group": "Pc", "property": "Raman spectrum", "method": {"name": "harmonic modes at Γ, from force constants, Born charges and Raman tensors by perturbation theory in r²SCAN, with Placzek's formula for a powder's areas at 532 nm and 300 K, off resonance", "program": "The DFT code, with our own scripts for the modes, their symmetries and their areas", "known_error": "In our tests on 40 insulators, half of 110 measured Raman lines were met within 1.4%, and nine in ten within 7%; the line of largest area was the one that is measured strongest in 8 of 10 crystals (whose spectra we took from memory), and no efficiency was set against a measured one."}, "notes": ["Strongest means of largest area. Widths aren't calculated, and a narrow line may stand taller.", "Only a few kinds of bond are examined in naming a mode's motion, so it may also stretch others.", "Polar modes are given at their transverse frequencies, with only the Raman area that is scattered within about 15 cm⁻¹ of those. Their longitudinal and oblique waves scatter at other frequencies, and are left out of the lines, the total and the shares.", "Copper's filled 3d levels lie too high in r²SCAN, which often makes the gap far too narrow, so the electrons' response may be several times too large.", "Stability away from Γ wasn't calculated.", "The remaining notes are on the crystal's structure and ground state.", "r²SCAN binds monovalent Cu in halides too weakly against divalent Cu and the metal, by 0.3 to 0.5 eV for each Cu atom in our tests against measurement. So it makes the real CuCl, CuBr and CuI unstable, and halides with less Cu too stable.", "r²SCAN puts Cu's and Ag's filled d levels too high, so such a compound's gap is typically 0.6 to 1.1 eV too narrow, and can close."], "caution": "Some of these results are doubtful; see the notes after them.", "structure": {"cell": {"a": 3.937, "b": 7.891, "c": 11.72, "beta": 94.22}, "sites": [["N", "2a", 0, 0.2384, 0], ["H", "2a", 0.173, 0.3768, 0.3935], ["H", "2a", 0.2015, 0.315, 0.8509], ["H", "2a", 0.7372, 0.4905, 0.2074], ["H", "2a", 0.7903, 0.1913, 0.1537], ["Cu", "2a", 0.0133, 0.0076, 0.4692], ["Cu", "2a", 0.4612, 0.1301, 0.6661], ["C", "2a", 0.084, 0.4689, 0.453], ["C", "2a", 0.1012, 0.3596, 0.9293], ["C", "2a", 0.8431, 0.4577, 0.1276], ["C", "2a", 0.8717, 0.2898, 0.0976], ["C", "2a", 0.9552, 0.417, 0.5552], ["S", "2a", 0.946, 0.2024, 0.5991], ["Br", "2a", 0.4595, 0.0547, 0.328]], "relaxed_in": "r²SCAN", "starting_structure": "a measured one from the Crystallography Open Database"}, "values": {"lines_allowed_by_symmetry": 81, "strongest_line_cm-1": 1032, "strongest_line_percent_of_area": 18, "strongest_line_efficiency_1e-9_per_cm_per_sr": 700, "total_efficiency_1e-9_per_cm_per_sr": 3900, "lines": [{"frequency_cm-1": 35, "symmetry": "A″", "area_percent_of_strongest": null, "kinetic_energy_and_motion": "Cu 56%, Br 22%"}, {"frequency_cm-1": 44, "symmetry": "A′", "area_percent_of_strongest": null, "kinetic_energy_and_motion": "Cu 73%"}, {"frequency_cm-1": 44, "symmetry": "A″", "area_percent_of_strongest": null, "kinetic_energy_and_motion": "Cu 65%, S 22%"}, {"frequency_cm-1": 48, "symmetry": "A′", "area_percent_of_strongest": null, "kinetic_energy_and_motion": "Cu 52%, C 24%"}, {"frequency_cm-1": 66, "symmetry": "A″", "area_percent_of_strongest": 18, "kinetic_energy_and_motion": "Cu 36%, Br 31%, C 18%"}, {"frequency_cm-1": 70, "symmetry": "A′", "area_percent_of_strongest": 10, "kinetic_energy_and_motion": "Br 79%, Cu 18%"}, {"frequency_cm-1": 80, "symmetry": "A″", "area_percent_of_strongest": 11, "kinetic_energy_and_motion": "C 52%, Br 19%; turns C₅H₄N groups"}, {"frequency_cm-1": 82, "symmetry": "A′", "area_percent_of_strongest": 9, "kinetic_energy_and_motion": "Cu 57%, C 31%"}, {"frequency_cm-1": 82, "symmetry": "A″", "area_percent_of_strongest": 1, "kinetic_energy_and_motion": "Cu 73%, Br 20%"}, {"frequency_cm-1": 86, "symmetry": "A″", "area_percent_of_strongest": 7, "kinetic_energy_and_motion": "Br 38%, Cu 27%, C 26%"}, {"frequency_cm-1": 88, "symmetry": "A′", "area_percent_of_strongest": 12, "kinetic_energy_and_motion": "Cu 52%, Br 35%"}, {"frequency_cm-1": 92, "symmetry": "A″", "area_percent_of_strongest": 2, "kinetic_energy_and_motion": "C 54%, Cu 24%; shifts C₅H₄N groups"}, {"frequency_cm-1": 94, "symmetry": "A′", "area_percent_of_strongest": 16, "kinetic_energy_and_motion": "Br 34%, C 26%, Cu 26%"}, {"frequency_cm-1": 102, "symmetry": "A′", "area_percent_of_strongest": 37, "kinetic_energy_and_motion": "C 77%, H 20%; turns C₅H₄N groups"}, {"frequency_cm-1": 108, "symmetry": "A″", "area_percent_of_strongest": "<1", "kinetic_energy_and_motion": "Cu 50%, Br 33%"}, {"frequency_cm-1": 114, "symmetry": "A″", "area_percent_of_strongest": 2, "kinetic_energy_and_motion": "Br 46%, Cu 26%, C 18%"}, {"frequency_cm-1": 134, "symmetry": "A′", "area_percent_of_strongest": 9, "kinetic_energy_and_motion": "Cu 71%, Br 24%"}, {"frequency_cm-1": 145, "symmetry": "A′", "area_percent_of_strongest": 3, "kinetic_energy_and_motion": "C 45%, Cu 21%, N 15%; shifts C₅H₄N groups"}, {"frequency_cm-1": 150, "symmetry": "A″", "area_percent_of_strongest": 4, "kinetic_energy_and_motion": "Cu 41%, C 35%"}, {"frequency_cm-1": 187, "symmetry": "A″", "area_percent_of_strongest": "<1", "kinetic_energy_and_motion": "Br 39%, Cu 24%, S 16%"}, {"frequency_cm-1": 191, "symmetry": "A′", "area_percent_of_strongest": 7, "kinetic_energy_and_motion": "Br 51%, Cu 39%"}, {"frequency_cm-1": 200, "symmetry": "A′", "area_percent_of_strongest": 20, "kinetic_energy_and_motion": "C 34%, S 23%, Cu 23%"}, {"frequency_cm-1": 207, "symmetry": "A″", "area_percent_of_strongest": "<1", "kinetic_energy_and_motion": "C 32%, Cu 29%"}, {"frequency_cm-1": 220, "symmetry": "A′", "area_percent_of_strongest": 8, "kinetic_energy_and_motion": "C 48%, N 24%; turns C₅H₄N groups"}, {"frequency_cm-1": 224, "symmetry": "A″", "area_percent_of_strongest": "<1", "kinetic_energy_and_motion": "C 42%, Cu 18%, N 18%; turns C₅H₄N groups"}, {"frequency_cm-1": 254, "symmetry": "A′", "area_percent_of_strongest": 25, "kinetic_energy_and_motion": "Cu 40%, C 37%"}, {"frequency_cm-1": 255, "symmetry": "A″", "area_percent_of_strongest": 4, "kinetic_energy_and_motion": "Cu 42%, C 36%"}, {"frequency_cm-1": 321, "symmetry": "A″", "area_percent_of_strongest": 5, "kinetic_energy_and_motion": "S 55%, Cu 20%, C 17%"}, {"frequency_cm-1": 321, "symmetry": "A′", "area_percent_of_strongest": 2, "kinetic_energy_and_motion": "S 56%, Cu 21%, C 15%"}, {"frequency_cm-1": 387, "symmetry": "A″", "area_percent_of_strongest": 4, "kinetic_energy_and_motion": "S 44%, C 33%"}, {"frequency_cm-1": 388, "symmetry": "A′", "area_percent_of_strongest": 4, "kinetic_energy_and_motion": "S 44%, C 33%"}, {"frequency_cm-1": 391, "symmetry": "A′", "area_percent_of_strongest": 2, "kinetic_energy_and_motion": "C 53%, H 22%, S 20%; bends C₅H₄N groups"}, {"frequency_cm-1": 393, "symmetry": "A″", "area_percent_of_strongest": 3, "kinetic_energy_and_motion": "C 53%, H 22%, S 21%; bends C₅H₄N groups"}, {"frequency_cm-1": 458, "symmetry": "A″", "area_percent_of_strongest": "<1", "kinetic_energy_and_motion": "S 59%, C 24%"}, {"frequency_cm-1": 458, "symmetry": "A′", "area_percent_of_strongest": 1, "kinetic_energy_and_motion": "S 59%, C 24%"}, {"frequency_cm-1": 499, "symmetry": "A′", "area_percent_of_strongest": 1, "kinetic_energy_and_motion": "C 52%, H 23%, N 21%; bends C₅H₄N groups"}, {"frequency_cm-1": 503, "symmetry": "A″", "area_percent_of_strongest": "<1", "kinetic_energy_and_motion": "C 53%, H 22%, N 22%; bends C₅H₄N groups"}, {"frequency_cm-1": 674, "symmetry": "A′", "area_percent_of_strongest": "<1", "kinetic_energy_and_motion": "C 90%; bends C₅H₄N groups"}, {"frequency_cm-1": 674, "symmetry": "A″", "area_percent_of_strongest": 2, "kinetic_energy_and_motion": "C 90%; bends C₅H₄N groups"}, {"frequency_cm-1": 724, "symmetry": "A′", "area_percent_of_strongest": 8, "kinetic_energy_and_motion": "C 68%, N 17%; bends C₅H₄N groups"}, {"frequency_cm-1": 724, "symmetry": "A″", "area_percent_of_strongest": 5, "kinetic_energy_and_motion": "C 68%, N 17%; bends C₅H₄N groups"}, {"frequency_cm-1": 739, "symmetry": "A′", "area_percent_of_strongest": 1, "kinetic_energy_and_motion": "C 65%, N 20%, H 16%; bends C₅H₄N groups"}, {"frequency_cm-1": 739, "symmetry": "A″", "area_percent_of_strongest": 2, "kinetic_energy_and_motion": "C 65%, N 19%, H 16%; bends C₅H₄N groups"}, {"frequency_cm-1": 822, "symmetry": "A′", "area_percent_of_strongest": "<1", "kinetic_energy_and_motion": "H 71%, C 25%; bends C₅H₄N groups"}, {"frequency_cm-1": 831, "symmetry": "A″", "area_percent_of_strongest": "<1", "kinetic_energy_and_motion": "H 73%, C 24%; bends C₅H₄N groups"}, {"frequency_cm-1": 868, "symmetry": "A″", "area_percent_of_strongest": "<1", "kinetic_energy_and_motion": "H 79%, C 21%; bends C₅H₄N groups"}, {"frequency_cm-1": 878, "symmetry": "A′", "area_percent_of_strongest": "<1", "kinetic_energy_and_motion": "H 79%, C 21%; bends C₅H₄N groups"}, {"frequency_cm-1": 977, "symmetry": "A′", "area_percent_of_strongest": "<1", "kinetic_energy_and_motion": "H 76%, C 24%; bends C₅H₄N groups"}, {"frequency_cm-1": 978, "symmetry": "A″", "area_percent_of_strongest": "<1", "kinetic_energy_and_motion": "H 76%, C 24%; bends C₅H₄N groups"}, {"frequency_cm-1": 992, "symmetry": "A′", "area_percent_of_strongest": "<1", "kinetic_energy_and_motion": "H 68%, C 32%; bends C₅H₄N groups"}, {"frequency_cm-1": 992, "symmetry": "A″", "area_percent_of_strongest": "<1", "kinetic_energy_and_motion": "H 68%, C 32%; bends C₅H₄N groups"}, {"frequency_cm-1": 1032, "symmetry": "A′", "area_percent_of_strongest": 100, "kinetic_energy_and_motion": "C 52%, N 43%"}, {"frequency_cm-1": 1033, "symmetry": "A″", "area_percent_of_strongest": 6, "kinetic_energy_and_motion": "C 52%, N 43%"}, {"frequency_cm-1": 1077, "symmetry": "A″", "area_percent_of_strongest": "<1", "kinetic_energy_and_motion": "C 59%, H 37%; bends C₅H₄N groups"}, {"frequency_cm-1": 1081, "symmetry": "A′", "area_percent_of_strongest": 11, "kinetic_energy_and_motion": "C 59%, H 38%; bends C₅H₄N groups"}, {"frequency_cm-1": 1107, "symmetry": "A″", "area_percent_of_strongest": 2, "kinetic_energy_and_motion": "C 57%, H 36%; bends C₅H₄N groups"}, {"frequency_cm-1": 1109, "symmetry": "A′", "area_percent_of_strongest": 14, "kinetic_energy_and_motion": "C 62%, H 31%; bends C₅H₄N groups"}, {"frequency_cm-1": 1113, "symmetry": "A′", "area_percent_of_strongest": 7, "kinetic_energy_and_motion": "H 53%, C 37%; bends C₅H₄N groups"}, {"frequency_cm-1": 1115, "symmetry": "A″", "area_percent_of_strongest": "<1", "kinetic_energy_and_motion": "H 50%, C 41%; bends C₅H₄N groups"}, {"frequency_cm-1": 1236, "symmetry": "A′", "area_percent_of_strongest": 39, "kinetic_energy_and_motion": "H 78%, C 22%; bends C₅H₄N groups"}, {"frequency_cm-1": 1238, "symmetry": "A″", "area_percent_of_strongest": 1, "kinetic_energy_and_motion": "H 77%, C 22%; bends C₅H₄N groups"}, {"frequency_cm-1": 1293, "symmetry": "A′", "area_percent_of_strongest": "<1", "kinetic_energy_and_motion": "C 64%, N 20%, H 16%"}, {"frequency_cm-1": 1293, "symmetry": "A″", "area_percent_of_strongest": "<1", "kinetic_energy_and_motion": "C 64%, N 20%, H 15%"}, {"frequency_cm-1": 1344, "symmetry": "A′", "area_percent_of_strongest": "<1", "kinetic_energy_and_motion": "H 63%, C 24%; bends C₅H₄N groups"}, {"frequency_cm-1": 1345, "symmetry": "A″", "area_percent_of_strongest": "<1", "kinetic_energy_and_motion": "H 64%, C 24%; bends C₅H₄N groups"}, {"frequency_cm-1": 1443, "symmetry": "A″", "area_percent_of_strongest": 1, "kinetic_energy_and_motion": "C 54%, H 40%; stretches C–C"}, {"frequency_cm-1": 1444, "symmetry": "A′", "area_percent_of_strongest": "<1", "kinetic_energy_and_motion": "C 54%, H 40%; stretches C–C"}, {"frequency_cm-1": 1497, "symmetry": "A″", "area_percent_of_strongest": "<1", "kinetic_energy_and_motion": "C 50%, H 47%"}, {"frequency_cm-1": 1499, "symmetry": "A′", "area_percent_of_strongest": "<1", "kinetic_energy_and_motion": "C 49%, H 47%"}, {"frequency_cm-1": 1553, "symmetry": "A′", "area_percent_of_strongest": "<1", "kinetic_energy_and_motion": "C 79%; stretches C–C"}, {"frequency_cm-1": 1554, "symmetry": "A″", "area_percent_of_strongest": 1, "kinetic_energy_and_motion": "C 79%; stretches C–C"}, {"frequency_cm-1": 1610, "symmetry": "A″", "area_percent_of_strongest": 23, "kinetic_energy_and_motion": "C 81%; stretches C–C"}, {"frequency_cm-1": 1611, "symmetry": "A′", "area_percent_of_strongest": 68, "kinetic_energy_and_motion": "C 81%; stretches C–C"}, {"frequency_cm-1": 3140, "symmetry": "A″", "area_percent_of_strongest": 3, "kinetic_energy_and_motion": "H 92%; stretches C–H"}, {"frequency_cm-1": 3140, "symmetry": "A′", "area_percent_of_strongest": 7, "kinetic_energy_and_motion": "H 92%; stretches C–H"}, {"frequency_cm-1": 3174, "symmetry": "A″", "area_percent_of_strongest": "<1", "kinetic_energy_and_motion": "H 92%; stretches C–H"}, {"frequency_cm-1": 3174, "symmetry": "A′", "area_percent_of_strongest": "<1", "kinetic_energy_and_motion": "H 92%; stretches C–H"}, {"frequency_cm-1": 3176, "symmetry": "A′", "area_percent_of_strongest": 4, "kinetic_energy_and_motion": "H 92%; stretches C–H"}, {"frequency_cm-1": 3176, "symmetry": "A″", "area_percent_of_strongest": 2, "kinetic_energy_and_motion": "H 92%; stretches C–H"}, {"frequency_cm-1": 3186, "symmetry": "A′", "area_percent_of_strongest": 10, "kinetic_energy_and_motion": "H 91%; stretches C–H"}, {"frequency_cm-1": 3186, "symmetry": "A″", "area_percent_of_strongest": 4, "kinetic_energy_and_motion": "H 91%; stretches C–H"}], "optical_modes_by_where_symmetry_allows_them": {"Raman and infrared": "40A′ + 41A″"}, "mean_electronic_permittivity": 4.32}, "ground_state": {"method": "r²SCAN", "program": "dft", "energy_above_hull_meV_per_atom": 233, "magnetic_order": "none"}, "notes_on_the_results": {"notes": ["Its lines under 50 cm⁻¹ aren't counted among the strongest, in the shares or in the efficiencies. They lie close to the laser's own line, and their areas go nearly as the inverse square of an unsure frequency. As calculated, and in percent of the strongest line above 50 cm⁻¹, those areas are 20 at 35, 6 at 44, 30 at 44 and 4 at 48 cm⁻¹.", "The line at 1611 cm⁻¹ is 68% as strong as the strongest, so the calculation's error could make them change places.", "In the vibration at 1032 cm⁻¹, with the largest move of an atom taken as 0.1 Å, the first-order changes of length include +0.06 Å for C–N (1.34 to 1.35 Å long), +0.04 to +0.05 Å for C–C (1.38 to 1.40 Å long), −0.02 Å for C–S (1.77 Å long) and −0.10 Å for Cu–N (1.98 Å long).", "For the three strongest lines above 50 cm⁻¹, the sites with at least 15% of the kinetic energy are: N (43%), C1 (26%) and C3 (25%) in the A′ line at 1032 cm⁻¹; C4 (23%), C2 (20%), C3 (19%) and C1 (16%) in the A′ line at 1611 cm⁻¹; H2 (29%) and H4 (26%) in the A′ line at 1236 cm⁻¹. An element's sites are numbered in the structure's order.", "With a least direct gap of only 2.05 eV in r²SCAN, the Raman strengths are rough, and in our test a gap of 1.2 eV gave ZnO the wrong strongest line. They grow fast as a gap narrows, so any error in the gap shows in them, and a laser of 2.33 eV that is near the real gap, or above it, gives other strengths, by resonance."]}, "run_times": {"this_property": ["r²SCAN DFPT Γ-point phonons, permittivity and Born charges with their ground state (28 atoms, 48 k-points, further k-points of its own for the field's response): 3.0 min on 16 vCPUs (Intel Xeon).", "r²SCAN DFPT Raman tensors and χ⁽²⁾ with their ground state (28 atoms, 36 k-points, 135-point k-mesh for the density and further k-points of its own for the field's response): 4.8 min on 16 vCPUs (Intel Xeon).", "Together these used 2.1 vCPU-hours."]}}